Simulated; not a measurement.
{"formula": "LiH2AsO4", "space_group": "Pna2_1", "property": "lattice thermal conductivity", "of": {"temperature_K": 300}, "method": {"name": "the phonons' Boltzmann equation with three-phonon, four-phonon and isotope scattering, and wave-like tunnelling between branches, on forces from r²SCAN", "program": "The DFT code, phono3py 4.13 and FourPhonon 1.3, with our own scripts for the force constants", "known_error": "In our test of r²SCAN near 300 K on 7 crystals with such strongly damped phonons, it was typically a factor of 1.4 from the measured value, and mostly too low. None of those was a metal or a magnet, or held hydrogen."}, "notes": ["The conductivity is a mean over directions, for the perfect lattice as it is at 0 K, whether or not that survives to this temperature.", "The force constants were fitted to the forces in 70 randomly displaced supercells, with Born charges found by perturbation theory with r²SCAN.", "The strongest bonds set the cubic forces' share, which says little of a loosely held atom.", "The carriers' medians are weighted by the heat that each mode carries, and that of the free path needn't be the product of the other two. These medians follow whichever modes still carry the heat, so more scattering can raise them.", "Branches are counted from the lowest at each wavevector.", "The phonons' mesh has 175 wavevectors, and a listed mode's share of the heat is that of all its equivalent wavevectors together. The modes nearest Γ also stand for the longer waves that the mesh misses, so their shares, and those of the lowest frequencies, depend on the mesh. The four-phonon rates are sampled at random, so the lifetime and share of a mode that is scattered mostly that way can be far off.", "Tunnelling between branches is in the conductivity, and is left out of the shares of the heat and of the medians.", "Hydrogen's zero-point motion is large, and its effect on the force constants is left out. In our test, r²SCAN gave LiH 1.5 times its measured conductivity, and NaH 3 times a pressed pellet's.", "An element's sites are numbered in the order in which the structure lists them.", "Wavevectors q are in the reciprocal axes of the conventional cell.", "The remaining notes are on the crystal's structure and ground state.", "The gap in r²SCAN is typically 20 to 30% too narrow, by our tests."], "caution": "Some of these results are doubtful; see the notes after them.", "values": {"conductivity_W_per_m_K": 1.9, "conductivity_by_axis_W_per_m_K": {"a": 1.7, "b": 2.1, "c": 1.9}, "isotopically_pure_conductivity_W_per_m_K": 1.9, "conductivity_in_100_nm_grains_W_per_m_K": 1.5, "conductivity_by_axis_within_one_100_nm_grain_W_per_m_K": {"a": 1.4, "b": 1.6, "c": 1.6}, "frequency_below_which_heat_is_carried_in_100_nm_grains_cm-1": {"50%": 43, "90%": 296}, "percent_of_heat_by_the_lowest_three_branches_in_100_nm_grains": 71, "lattice_thermal_diffusivity_mm2_per_s": 0.9, "isochoric_heat_capacity_MJ_per_m3_K": 2.1, "heat_carriers": {"median_free_path_nm": 27, "median_speed_km_per_s": 2.4, "median_lifetime_ps": 12, "percent_of_heat_capacity_that_carries_half_the_heat": 0.46}, "frequency_below_which_heat_is_carried_cm-1": {"50%": 36, "90%": 176}, "percent_of_heat_by_frequency_cm-1": {"0 to 50": 74, "50 to 100": 9, "100 to 150": 5, "150 to 200": 3, "200 to 250": 1, "250 to 300": 1, "300 to 350": 3, "over 350": 5}, "percent_of_heat_by_branch": {"1": 27, "2": 34, "3": 18, "4": 1, "5": 1, "6": 1, "7 to 96": 19}, "modes_that_carry_the_most_heat": [{"branch": 2, "at": "q = (0, 1/5, 0)", "equivalent_wavevectors": 2, "frequency_cm-1": 25, "speed_km_per_s": 2.7, "lifetime_ps": 44, "percent_of_heat": 6.1}, {"branch": 3, "at": "q = (1/7, 0, 0)", "equivalent_wavevectors": 2, "frequency_cm-1": 30, "speed_km_per_s": 3.6, "lifetime_ps": 24, "percent_of_heat": 4.8}, {"branch": 2, "at": "q = (1/7, 0, 1/5)", "equivalent_wavevectors": 4, "frequency_cm-1": 31, "speed_km_per_s": 2.6, "lifetime_ps": 22, "percent_of_heat": 4.8}, {"branch": 2, "at": "q = (0, 0, 1/5)", "equivalent_wavevectors": 2, "frequency_cm-1": 25, "speed_km_per_s": 2.6, "lifetime_ps": 32, "percent_of_heat": 4.3}, {"branch": 1, "at": "q = (1/7, 1/5, 0)", "equivalent_wavevectors": 4, "frequency_cm-1": 22, "speed_km_per_s": 2.5, "lifetime_ps": 23, "percent_of_heat": 4.3}, {"branch": 3, "at": "q = (0, 1/5, 0)", "equivalent_wavevectors": 2, "frequency_cm-1": 39, "speed_km_per_s": 4.0, "lifetime_ps": 13, "percent_of_heat": 4.1}, {"branch": 1, "at": "q = (0, 1/5, 0)", "equivalent_wavevectors": 2, "frequency_cm-1": 22, "speed_km_per_s": 2.5, "lifetime_ps": 30, "percent_of_heat": 3.6}, {"branch": 2, "at": "q = (1/7, 1/5, 1/5)", "equivalent_wavevectors": 8, "frequency_cm-1": 36, "speed_km_per_s": 2.2, "lifetime_ps": 12, "percent_of_heat": 3.5}], "heat_capacity_weighted_anharmonic_linewidth_percent_of_frequency": 4.7, "that_linewidth_without_four_phonon_scattering_percent": 2.0, "cubic_forces_at_classical_thermal_displacements_percent_of_harmonic": 18, "four_phonon_percent_of_heat_carrying_phonons_scattering": 31, "tunnelling_percent_of_conductivity": 30}, "structure": {"cell": {"a": 6.401, "b": 7.711, "c": 7.308}, "sites": [["Li", "4a", 0.0182, 0.2148, 0], ["H", "4a", 0.016, 0.8786, 0.0574], ["H", "4a", 0.0168, 0.3633, 0.3276], ["As", "4a", 0.1976, 0.5799, 0.1739], ["O", "4a", 0.0596, 0.0114, 0.5971], ["O", "4a", 0.0785, 0.3808, 0.2001], ["O", "4a", 0.0778, 0.691, 0.0097], ["O", "4a", 0.2191, 0.6864, 0.3694]], "relaxed_in": "r²SCAN", "starting_structure": "a measured one from the Crystallography Open Database"}, "ground_state": {"method": "r²SCAN", "program": "dft", "energy_above_hull_meV_per_atom": 5, "magnetic_order": "none"}, "notes_on_the_results": {"notes": ["The conductivity would be 40% higher without four-phonon scattering, and unchanged in the relaxation-time approximation.", "Our own correction for the longest sound waves, which phono3py's mesh samples poorly, gives 15% of the conductivity.", "The grains' walls are taken to scatter every phonon. The conductivity in grains includes 0.57 W/(m K) of tunnelling, which was calculated again with the walls' scattering added to the modes' widths. The values by axis within one grain include tunnelling.", "Tunnelling isn't calculated again for the mean values without four-phonon scattering and with one isotope of each element, but is held at 0.57 W/(m K).", "By the fitted force constants, the lowest optical mode at Γ is 68 cm⁻¹, with 70% of its kinetic energy on O (31% on O3 and 30% on O2) and 28% on As; and the lowest mode of the waves that double the cell, at q = (0, 0, 1/2), is 47 cm⁻¹, moving the atoms mostly along a, with 50% of its kinetic energy on As and 46% on O (18% on O3 and 11% on O1). A mode can be low because its atoms are heavy, so these shares needn't show which atom is held most loosely.", "At 300 K its phonons are strongly damped. Heat then also shifts their frequencies, which is left out, and can change the value by a third or more.", "The widths and the four-phonon share may be too high, and the conductivity too low, since the crystal has stiff bonds, with phonons up to 2875 cm⁻¹, and where such bonds swing, as in a molecular ion, this method can overstate four-phonon scattering.", "A separate calculation of its harmonic spectrum, by frozen waves, found no imaginary mode at its own wavevectors."]}, "run_times": {"this_property": ["Drawing of randomly displaced supercells: 5 s on 4 vCPUs (AMD EPYC).", "r²SCAN single point, 74 runs: from 5 s (96 atoms, 4 k-points) to 26 s (160 atoms, 2×2×2 k-mesh) on 16 vCPUs (AMD EPYC), summing to 15 min.", "r²SCAN DFPT permittivity and Born charges with their ground state (32 atoms, 36 k-points, further k-points of its own for the field's response): 19 s on 16 vCPUs (AMD EPYC).", "phono3py and FourPhonon, phonon Boltzmann transport with three-phonon scattering and randomly sampled four-phonon processes, after a fit of force constants to given forces (32 atoms, 175 three-phonon q-points): 8.5 min on 16 vCPUs (AMD EPYC).", "Together these used 6.4 vCPU-hours."]}}